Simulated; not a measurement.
{"formula": "Ni5Cu4", "space_group": "I4/mmm", "property": "plasma frequency and Fermi velocity", "method": {"name": "r²SCAN", "program": "The DFT code and BoltzTraP2 26.3.1", "known_error": "In our tests on 28 metals, its plasma frequencies missed the measured ones by 13% in the median and were mostly too high, most of all in the magnets Fe and FeSn, at 1.7 and 2.6 times the measured."}, "notes": ["BoltzTraP2 interpolated the bands from 210 irreducible k-points. The sums over the Fermi surface are at 300 K, without spin–orbit coupling. The plasma frequency is Drude's, unscreened. All electrons are taken to have one mean free path λ, which isn't calculated. Correlations that make electrons heavier are left out.", "These are the figures of the magnetic order that is given, and can change much with that order.", "The remaining notes are on the crystal's structure and ground state.", "r²SCAN can give a metal moments that are too large, or that the real one lacks, and can choose the wrong order."], "caution": "The crystal's structure or ground state is in some doubt; see the notes after the results.", "values": {"plasma_frequency_eV": 5.62, "rms_fermi_velocity_1e5_m_per_s": 3.72, "resistivity_times_mean_free_path_1e-16_ohm_m2": 8.14, "lowest_plasma_frequency_eV": 5.52, "highest_plasma_frequency_eV": 5.67, "resistivity_times_mean_free_path_along_best_axis_1e-16_ohm_m2": 8.13, "resistivity_times_mean_free_path_along_worst_axis_1e-16_ohm_m2": 8.15, "spin_polarisation_of_current_percent": 63}, "structure": {"cell": {"a": 7.454, "c": 3.518}, "sites": [["Ni", "2a", 0, 0, 0], ["Ni", "8h", 0.3355, 0.3355, 0], ["Cu", "8i", 0.331, 0, 0]], "relaxed_in": "r²SCAN", "starting_structure": "a calculated one from the Alexandria database"}, "ground_state": {"method": "r²SCAN", "program": "dft", "energy_above_hull_meV_per_atom": 58, "magnetic_order": "ferromagnetic", "kind_of_order_is_decided_in_this_method": false}, "notes_on_the_results": {"notes": ["The plasma frequency is 5.67 eV in the ab plane and 5.52 along c, with a root mean square of 5.62.", "The resistivity times λ is 8.15 × 10⁻¹⁶ Ω m² in the ab plane and 8.13 along c, with a harmonic mean of 8.14.", "The mean plasma frequency is 5.07 eV for the majority spin and 2.42 eV for the minority spin, which add in squares. In these sums the two spins have 0.16 and 0.79 states per eV and atom, with root-mean-square velocities of 8.10 and 1.76 × 10⁵ m/s. With one relaxation time, the current's spin polarisation is 63%, in favour of the majority spin.", "The remaining notes are on the crystal's structure and ground state.", "The magnetic order is undecided, since the lowest states are too close to rank with confidence."]}, "run_times": {"this_property": ["r²SCAN single point with band energies, 3 runs (9 atoms, 1,280 k-points, spin-polarised): from 16 s (bands at 110 k-points) to 28 s (bands at 320 k-points) on 16 vCPUs (AMD EPYC), summing to 66 s.", "BoltzTraP2, band interpolation and Boltzmann transport, 2 runs (9 atoms): 32 s (15 bands, 210 irreducible k-points) and 33 s (14 bands, 110 irreducible k-points) on 4 vCPUs (AMD EPYC).", "Together these used 22 vCPU-minutes."]}}